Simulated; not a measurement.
{"formula": "LiCd2AlTe4", "space_group": "I-4", "property": "orbital make-up of the electronic states", "method": {"name": "r²SCAN+rVV10, with Löwdin's projections of the states", "program": "our DFT code", "known_error": "In our tests on 61 crystals, our DFT code and VASP agreed within 0.05 eV on a centre and 1 point on a share nine times in ten, but another choice of orbitals often changes a share by 10 to 60% of itself, and typically moves a centre by 0.1 eV, or by 0.3 for an early metal's d and 0.7 for a metal's p."}, "notes": ["Our DFT code projects the states on free atoms' orbitals, made orthogonal by Löwdin's method, and our own script averages over energy, so counts and shares are approximate.", "A shell's centre is the mean energy of the middle 80% of its filled states, over all its element's atoms, and its marks are the means around their 10% and 90% points. Its count includes its share of the bonds, so a formally empty shell has one too.", "In our tests against measurement (in arXiv:1505.05245 and arXiv:2007.11150), r²SCAN put the d states of Zn and Cd 1.6 to 3.2 eV too high.", "Energies are from the valence-band top, and states are counted down to −17 eV. A shell may have gaps between its marks, so its centre is a mean and needn't be a level. Weight in a distant band can pull a mark far out, and the centre too.", "The shares of the highest filled and the lowest empty state are means over any states that are degenerate with them. Those within 0.3 eV can differ, since a flatter band nearby can outweigh that state.", "These states are calculated without spin–orbit coupling, which would split Te 5p.", "The remaining notes are on the crystal's structure and ground state.", "The gap in r²SCAN+rVV10 is typically 20 to 30% too narrow, by our tests.", "With spin–orbit coupling a gap in r²SCAN+rVV10 is usually too narrow, so it needn't be nearer the real one than the gap without."], "caution": "Some of these results are doubtful; see the notes after them.", "structure": {"cell": {"a": 6.323, "c": 12.721}, "sites": [["Li", "2a", 0, 0, 0], ["Cd", "2b", 0, 0, 0.5], ["Cd", "2c", 0, 0.5, 0.25], ["Al", "2d", 0, 0.5, 0.75], ["Te", "8g", 0.2272, 0.2564, 0.8732]], "relaxed_in": "r²SCAN+rVV10", "starting_structure": "a calculated one from the Alexandria database"}, "values": {"filled_shells": {"Cd 4d": {"electrons_per_atom": 10.0, "centre_eV": -8.11, "lower_mark_eV": -8.3, "upper_mark_eV": -7.9}, "Al 3p": {"electrons_per_atom": 1.8, "centre_eV": null, "lower_mark_eV": null, "upper_mark_eV": -1.6}, "Te 5s": {"electrons_per_atom": 1.8, "centre_eV": -10.56, "lower_mark_eV": -11.1, "upper_mark_eV": -7.5}, "Te 5p": {"electrons_per_atom": 4.9, "centre_eV": -1.8, "lower_mark_eV": -4.1, "upper_mark_eV": -0.5}}, "shares_within_0.3_eV_of_the_valence_band_top_percent": {"Te 5p": 94, "Cd 4d": 2, "the rest": 3}, "shares_within_0.3_eV_of_the_conduction_band_bottom_percent": {"Te 5s": 20, "Te 5p": 19, "Al 3p": 1, "the rest": 60}, "shares_of_the_highest_filled_state_percent": {"Te 5p": 95, "Cd 4d": 2, "the rest": 2}, "shares_of_the_lowest_empty_state_percent": {"Te 5s": 24, "Te 5p": 13, "the rest": 63}}, "ground_state": {"method": "r²SCAN+rVV10", "program": "our DFT code", "energy_above_hull_meV_per_atom": 2, "magnetic_order": "none"}, "notes_on_the_results": {"notes": ["Part of Al 3p lies far down, among the s bands, which pull its lower mark down to −10.6 eV, and can pull its centre too, which comes out at −4.69 eV, so neither is given as a value.", "The rest of the states lies in shells that aren't named, such as most elements' outer s, or in no orbital, as between the atoms. At the conduction-band bottom it is so large that the named shells are a poor description. Most metals' empty p shells aren't projected on, so their neighbours' counts and shares take in part of that weight."]}, "run_times": {"this_property": ["Our DFT code, r²SCAN+rVV10 single point with density of states (8 atoms, 5×5×5 k-mesh, 10×10×10 k-mesh for the density of states): 21 s on 16 vCPUs (AMD EPYC)."]}}